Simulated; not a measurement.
{"formula": "LiZn2InS4", "space_group": "I-42m", "property": "effective masses", "method": {"name": "r²SCAN without spin–orbit coupling or phonons, as the bare bands' conductivity masses, averaged over each edge's carriers at 300 K", "program": "The DFT code and BoltzTraP2 26.3.1", "known_error": "In our tests against HSE06 with spin–orbit coupling, r²SCAN's mean masses were 8% off for the electrons of 12 semiconductors and 13% off for the holes of nine, which were mostly too light."}, "notes": ["A carrier's mass is the harmonic mean over directions.", "The distance to the next band is the least at one k-point, among the states within 0.1 eV of the edge.", "Spin–orbit coupling on its heavy atoms can change the masses markedly.", "Spin–orbit coupling splits a degenerate valence top, and can make the holes' density-of-states mass lighter.", "The remaining notes are on the crystal's structure and ground state.", "The gap in r²SCAN is typically 20 to 30% too narrow, by our tests."], "structure": {"cell": {"a": 5.501, "c": 11.097}, "sites": [["Li", "2a", 0, 0, 0], ["Zn", "4d", 0, 0.5, 0.25], ["In", "2b", 0, 0, 0.5], ["S", "8i", 0.244, 0.244, 0.1316]], "relaxed_in": "r²SCAN", "starting_structure": "a calculated one, made by putting other elements into a structure from the Materials Project or the Crystallography Open Database and relaxing it with the learned potential PET-OMat"}, "values": {"electron_mass_mₑ": 0.27, "electron_masses_by_direction_mₑ": {"in the ab plane": 0.26, "along c": 0.28}, "electron_density_of_states_mass_mₑ": 0.26, "effective_density_of_conduction_states_at_300_K_per_cm3": 3.3e+18, "conduction_bottom_at": "Γ", "distance_to_the_next_conduction_band_eV": 1.22, "hole_mass_mₑ": 0.94, "hole_masses_by_direction_mₑ": {"in the ab plane": 0.93, "along c": 0.97}, "hole_density_of_states_mass_mₑ": 2.5, "effective_density_of_valence_states_at_300_K_per_cm3": 1e+20, "valence_top_at": "Γ", "distance_to_the_next_valence_band_eV": 0.0}, "ground_state": {"method": "r²SCAN", "program": "dft", "energy_above_hull_meV_per_atom": 9, "magnetic_order": "none"}, "notes_on_the_results": {"notes": ["Two bands meet at the valence top, to within 5 meV."]}, "run_times": {"this_property": ["r²SCAN single point with band energies, 3 runs (8 atoms, 75 k-points): from 6 s (bands at 46 k-points) to 16 s (bands at 97 k-points) on 4 vCPUs, summing to 34 s.", "r²SCAN single point with band energies, 3 runs (8 atoms, 75 k-points): from 11 s (bands at 254 k-points) to 17 s (bands at 320 k-points) on 16 vCPUs (Intel Xeon), summing to 40 s.", "BoltzTraP2, band interpolation and Boltzmann transport (8 atoms, 4 bands, 519 irreducible k-points): 21 s on 4 vCPUs (AMD EPYC).", "Together these used 14 vCPU-minutes."]}}